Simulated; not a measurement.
{"formula": "PtVTe2", "space_group": "P2_1/c", "property": "band gap", "method": {"name": "HSE06, without phonons or spin–orbit coupling", "program": "dft", "known_error": "In our tests HSE06 left no gap in two magnets that are measured to have one of about 1 eV or more."}, "notes": ["The calculation keeps the crystal's symmetry, so it could miss a gap that needs orbitals or charges to order, or atoms to pair.", "The remaining notes are on the crystal's structure and ground state.", "r²SCAN+rVV10 can give a metal moments that are too large, or that the real one lacks, and can choose the wrong order."], "values": {"band_gap_eV": 0.0}, "structure": {"cell": {"a": 8.288, "b": 6.38, "c": 7.918, "beta": 114.88}, "sites": [["Pt", "4e", 0.119, 0.1525, 0.0541], ["V", "4e", 0.0345, 0.529, 0.8206], ["Te", "4e", 0.221, 0.7255, 0.1571], ["Te", "4e", 0.3289, 0.2276, 0.4039]], "relaxed_in": "r²SCAN+rVV10", "starting_structure": "a guess, made by putting other elements into a known structure and scaling its cell"}, "ground_state": {"method": "r²SCAN+rVV10", "program": "dft", "energy_above_hull_meV_per_atom": 155, "band_gap_eV": 0.0, "band_gap_with_spin_orbit_eV": 0.0, "magnetic_order": "antiferromagnetic"}, "run_times": {"this_property": ["HSE06 single point with band energies, 2 runs (16 atoms, 48 k-points, spin-polarised): 97 s (bands at 13 k-points) and 1.8 min (bands at 10 k-points) on 32 vCPUs (AMD EPYC).", "PBEsol+U single point, 5 runs (16 atoms, 8 k-points, spin-polarised): 12 to 82 s each on 4 vCPUs (AMD EPYC), summing to 3.8 min.", "PBEsol+U search for the lowest filling of the orbitals (16 atoms, 8 k-points, spin-polarised, light settings): 2.6 min on 4 vCPUs (AMD EPYC).", "Together these used 2.2 vCPU-hours."]}}